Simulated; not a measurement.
{"formula": "BaHgSe2", "space_group": "Pmc2_1", "property": "dielectric response", "method": {"name": "r²SCAN perturbation theory for the field, and r²SCAN+rVV10 finite displacements for the vibrations, at 0 K", "program": "dft", "known_error": "In our tests against measurements, in r²SCAN, electronic permittivities of main-group and closed-shell compounds were typically 4% too high (65 crystals), and static ones under 20 were 4% off (85, mostly measured at room temperature)."}, "notes": ["In our tests on crystals that have gaps under 1.5 eV and no Pb or Bi, the electronic permittivity was up to 40% off.", "The indices and the reflectance, at normal incidence, hold well below the gap and above the vibrations, and the polarisability is by Clausius and Mossotti's relation. A single permittivity is a mean over directions, and the single index and the reflectance follow from the mean electronic permittivity. The principal indices are listed lowest first, and the birefringence is their spread.", "Tensors have x along a and y in the plane of a and b, and a Born tensor is that of the atom at its site's listed position, with a row for each direction of the field. An element's sites are numbered in the structure's order.", "The listed frequencies are harmonic, at Γ and transverse, with each degenerate set given once. Stability away from Γ wasn't calculated.", "The static permittivity is for a cell that keeps its shape, so it leaves out any part from a piezoelectric strain.", "The values leave out spin–orbit coupling.", "The remaining notes are on the crystal's structure and ground state.", "Without spin–orbit coupling, a narrow gap in r²SCAN+rVV10 of a compound of Sb, Te, Hg or Tl can be too wide as well as too narrow."], "caution": "Some of these results are doubtful; see the notes after them.", "structure": {"cell": {"a": 4.374, "b": 14.906, "c": 7.608}, "sites": [["Ba", "2a", 0, 0.1012, 0], ["Ba", "2a", 0, 0.3916, 0.3201], ["Hg", "2b", 0.5, 0.1433, 0.5066], ["Hg", "2b", 0.5, 0.3515, 0.8395], ["Se", "2a", 0, 0.2263, 0.621], ["Se", "2b", 0.5, 0.0164, 0.2755], ["Se", "2b", 0.5, 0.2603, 0.1116], ["Se", "2b", 0.5, 0.4701, 0.6113]], "relaxed_in": "r²SCAN+rVV10", "starting_structure": "a measured one from the Crystallography Open Database"}, "values": {"static_permittivity": 14.6, "electronic_permittivity": 7.03, "ionic_permittivity": 7.58, "refractive_index": 2.65, "principal_refractive_indices": [2.627, 2.654, 2.673], "birefringence": 0.046, "reflectance_below_the_gap": 0.205, "electronic_polarisability_Å3_per_formula_unit": 19.8, "static_permittivity_tensor": [[16.4, 0, 0], [0, 13.8, 0], [0, 0, 13.6]], "electronic_permittivity_tensor": [[6.9, 0, 0], [0, 7.04, 0], [0, 0, 7.15]], "born_charges_e": [{"site": "Ba1", "mean": 2.57, "tensor": [[2.77, 0, 0], [0, 2.45, 0.58], [0, -0.74, 2.49]]}, {"site": "Ba2", "mean": 2.67, "tensor": [[2.65, 0, 0], [0, 2.64, -0.72], [0, 0.59, 2.73]]}, {"site": "Hg1", "mean": 2.55, "tensor": [[3.39, 0, 0], [0, 2.24, 0.55], [0, 0.61, 2.03]]}, {"site": "Hg2", "mean": 1.67, "tensor": [[0.95, 0, 0], [0, 1.98, -0.3], [0, -0.34, 2.09]]}, {"site": "Se1", "mean": -2.87, "tensor": [[-3.98, 0, 0], [0, -2.45, -0.34], [0, -0.36, -2.18]]}, {"site": "Se2", "mean": -2.46, "tensor": [[-2.19, 0, 0], [0, -2.48, -0.06], [0, -0.31, -2.7]]}, {"site": "Se3", "mean": -2.04, "tensor": [[-1.76, 0, 0], [0, -2.05, -0.11], [0, -0.01, -2.29]]}, {"site": "Se4", "mean": -2.11, "tensor": [[-1.83, 0, 0], [0, -2.33, 0.17], [0, -0.14, -2.17]]}], "infrared_active_frequencies_cm-1": [22, 33, 33, 40, 41, 42, 43, 47, 50, 52, 54, 64, 65, 71, 84, 95, 95, 96, 102, 110, 118, 119, 119, 120, 131, 132, 136, 137, 137, 142, 152, 169, 182, 189, 193, 240, 240], "permittivity_that_each_adds": [0.49, 0.35, 0.01, 0.0, 0.16, 0.01, 0.01, 0.31, 0.0, 0.25, 0.4, 0.02, 0.03, 0.01, 0.04, 0.33, 0.3, 0.05, 0.02, 0.03, 0.54, 0.68, 0.92, 1.58, 0.05, 0.11, 0.38, 0.02, 0.07, 0.0, 0.12, 0.12, 0.0, 0.06, 0.0, 0.07, 0.05], "other_optical_frequencies_cm-1": [21, 34, 63, 81, 92, 99, 112, 134], "highest_polar_longitudinal_frequency_cm-1": 245}, "ground_state": {"method": "r²SCAN+rVV10", "program": "dft", "energy_above_hull_meV_per_atom": 0, "magnetic_order": "none"}, "notes_on_the_results": {"notes": ["The least direct gap is only 1.20 eV in r²SCAN+rVV10, whose gaps are usually too narrow, so the electronic permittivity and the figures that grow with it may be too large. In our tests r²SCAN's ε∞ was 7% above measurement in GaAs, but 29% in Cu₂O, whose band edge has d states.", "Of the 7.58 that the ions add to the mean permittivity, 1.58 comes from the vibration at 120 cm⁻¹ (kinetic energy 61% Se and 33% Ba), 0.92 from that at 119 cm⁻¹ (64% Se, 24% Ba and 12% Hg) and 0.68 from that at 119 cm⁻¹ (66% Se and 32% Ba). The lowest vibration that adds 0.1 or more is at 22 cm⁻¹ (61% Hg, 22% Se and 16% Ba), and adds 0.49. The polar vibrations' mean frequency, weighted by what each adds and taken over inverse squares, is 59 cm⁻¹.", "The lowest optical vibration's kinetic energy is 84% Hg and 15% Se, and the highest one's 60% Se and 40% Hg."]}, "run_times": {"this_property": ["r²SCAN+rVV10 finite-difference Γ-point phonons with their ground state (16 atoms, 60 k-points): 6.8 min on 16 vCPUs (Intel Xeon).", "r²SCAN DFPT permittivity and Born charges with their ground state (16 atoms, 60 k-points, 180-point k-mesh for the density and further k-points of its own for the field's response): 4.8 min on 16 vCPUs (Intel Xeon).", "Together these used 3.1 vCPU-hours."]}}